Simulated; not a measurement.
{"formula": "La3NiSi2", "space_group": "Pnma", "property": "Bader charges", "method": {"name": "r²SCAN, with Bader's analysis of the density", "program": "our DFT code", "known_error": "In our tests on over 100 crystals, our DFT code's and VASP's mean charges of an element differed by 0.01 e in the median, and by about 0.3 e at most, in perchlorates, where our DFT code's match a calculation with all the electrons."}, "notes": ["Sites are numbered by element in the order of the structure's list, and are given only where an element's atoms differ by 0.05 e or more.", "A Bader charge is not an oxidation state: in a salt it's usually smaller, and in an alloy it also counts how the atoms share the space.", "Our own script averages the atoms' charges, and gives any maximum of the density on a bond between two like atoms of a non-metal or metalloid to those atoms.", "Electrons between the atoms, as in an electride, count as an atom's unless the density has a maximum there."], "caution": "The crystal's structure or ground state is in some doubt; see the notes after the results.", "structure": {"cell": {"a": 12.012, "b": 4.31, "c": 11.905}, "sites": [["La", "4c", 0.0634, 0.25, 0.1236], ["La", "4c", 0.2128, 0.25, 0.8018], ["La", "4c", 0.3861, 0.25, 0.0551], ["Ni", "4c", 0.1282, 0.25, 0.3628], ["Si", "4c", 0.2954, 0.25, 0.4886], ["Si", "4c", 0.4666, 0.25, 0.8117]], "relaxed_in": "r²SCAN", "starting_structure": "a calculated one from the Alexandria database"}, "values": {"mean_charges_e": {"La": 1.3, "Ni": -0.82, "Si": -1.54}, "charges_of_unlike_sites_e": {"La1": 1.34, "La2": 1.26, "La3": 1.3, "Si1": -1.66, "Si2": -1.41}, "mean_basin_volumes_Å3": {"La": 25.2, "Ni": 18.6, "Si": 29.9}}, "ground_state": {"method": "r²SCAN", "program": "our DFT code", "energy_above_hull_meV_per_atom": 0, "magnetic_order": "ferromagnetic", "kind_of_order_is_decided_in_this_method": false}, "notes_on_the_results": {"notes": ["The remaining notes are on the crystal's structure and ground state.", "The magnetic order is undecided, since a rougher run with opposed spins, which are slight within the atomic spheres, ended near or below parallel spins and wasn't followed up. DFT often gives a metal weak moments that the real one lacks, so this one's may not be real."]}, "run_times": {"this_property": ["Our DFT code, r²SCAN single point with Bader charges (24 atoms, 144 k-points, spin-polarised): 1.8 min on 16 vCPUs (AMD EPYC)."]}}